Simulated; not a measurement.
{"formula": "C14H11NO2S", "space_group": "P-1", "property": "effective masses", "method": {"name": "r²SCAN+rVV10 without spin–orbit coupling or phonons, as the bare bands' conductivity masses, averaged over each edge's carriers at 300 K", "program": "The DFT code and BoltzTraP2 26.3.1"}, "notes": ["A carrier's mass is the harmonic mean over directions.", "The distance to the next band is the least at one k-point, among the states within 0.1 eV of the edge.", "Coordinates of k are in the reciprocal axes of the conventional cell.", "The remaining notes are on the crystal's structure and ground state.", "In a crystal of molecules, the gap in r²SCAN+rVV10 was typically 35 to 45% narrower than by G₀W₀ in our tests."], "caution": "Some of these results are doubtful; see the notes after them.", "values": {"electron_mass_mₑ": 8.0, "electron_masses_by_direction_mₑ": {"at 23° from [111]": 3.7, "at 24° from [1−1−1]": 13, "at 6° from [1−11]": 39}, "electron_density_of_states_mass_mₑ": 9.5, "effective_density_of_conduction_states_at_300_K_per_cm3": 7.4e+20, "conduction_bottom_at": "near k = (0.41, −0.07, 0.19)", "distance_to_the_next_conduction_band_eV": 0.0, "hole_mass_mₑ": 6.2, "hole_masses_by_direction_mₑ": {"at 23° from a": 2.4, "at 18° from [1−10]": 23, "at 4° from the normal to the ab plane": 31}, "hole_density_of_states_mass_mₑ": 10, "effective_density_of_valence_states_at_300_K_per_cm3": 8.5e+20, "valence_top_at": "near k = (0.41, −0.07, 0.19)", "distance_to_the_next_valence_band_eV": 0.0}, "structure": {"cell": {"a": 8.018, "b": 9.448, "c": 9.548, "alpha": 117.42, "beta": 113.32, "gamma": 92.18}, "sites": [["C", "2i", 0.01, 0.0435, 0.222], ["C", "2i", 0.038, 0.8279, 0.8056], ["C", "2i", 0.0941, 0.2888, 0.2141], ["C", "2i", 0.1239, 0.3207, 0.7169], ["C", "2i", 0.128, 0.3772, 0.8814], ["C", "2i", 0.1932, 0.028, 0.2701], ["C", "2i", 0.2324, 0.4206, 0.6967], ["C", "2i", 0.2418, 0.5331, 0.0254], ["C", "2i", 0.2772, 0.2735, 0.2602], ["C", "2i", 0.3226, 0.1447, 0.2879], ["C", "2i", 0.3476, 0.577, 0.8414], ["C", "2i", 0.3524, 0.6328, 0.0063], ["C", "2i", 0.4411, 0.3846, 0.2924], ["C", "2i", 0.4644, 0.685, 0.822], ["H", "2i", 0.0334, 0.2001, 0.6034], ["H", "2i", 0.0555, 0.3908, 0.1971], ["H", "2i", 0.0963, 0.0421, 0.7905], ["H", "2i", 0.0405, 0.3014, 0.8972], ["H", "2i", 0.1811, 0.8179, 0.841], ["H", "2i", 0.2247, 0.3784, 0.5672], ["H", "2i", 0.2351, 0.9323, 0.2983], ["H", "2i", 0.2439, 0.579, 0.1532], ["H", "2i", 0.4427, 0.7538, 0.1188], ["H", "2i", 0.4548, 0.5167, 0.3561], ["H", "2i", 0.4664, 0.1887, 0.0655], ["O", "2i", 0.3459, 0.7848, 0.4484], ["O", "2i", 0.3884, 0.9686, 0.7524], ["N", "2i", 0.3832, 0.663, 0.6408], ["S", "2i", 0.4336, 0.8334, 0.6335]], "relaxed_in": "r²SCAN+rVV10", "starting_structure": "a measured one from the Crystallography Open Database"}, "ground_state": {"method": "r²SCAN+rVV10", "program": "dft", "energy_above_hull_meV_per_atom": 263, "magnetic_order": "none"}, "notes_on_the_results": {"notes": ["HSE06 puts the conduction bottom at zone-boundary point k = (0.5, 0, 0), so the electrons' masses may differ from these.", "HSE06 puts the valence top at zone-boundary point k = (0.5, 0.5, −0.5), so the holes' masses may differ from these.", "The remaining notes are on the crystal's structure and ground state.", "Its volume ends 7% smaller than in the measured structure from which it began. The calculation leaves out thermal and zero-point expansion."], "on_the_method": {"known_error": "We have no test on crystals of molecules or on bands as narrow as its electrons' and holes', whose masses depend strongly on the functional, and whose real carriers often hop as small polarons."}}, "run_times": {"this_property": ["r²SCAN+rVV10 single point with band energies, 6 runs (58 atoms, 3×3×3 k-mesh): from 8 s (bands at 2 k-points) to 90 s (bands at 320 k-points) on 16 vCPUs, summing to 4.3 min.", "BoltzTraP2, band interpolation and Boltzmann transport (58 atoms, 8 bands, 596 irreducible k-points): 6 s on 4 vCPUs (Intel Xeon).", "Together these used 69 vCPU-minutes."]}}